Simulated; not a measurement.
{"formula": "LaWO4F", "space_group": "C2/m", "property": "relaxed structure and formation energy", "method": {"name": "r²SCAN", "program": "dft", "known_error": "On oxides and halides in our tests, it missed measured formation enthalpies by 0.07 eV per atom and volumes by 1% on average. Its competing phases and elements may have used any of our builds. Put on one zero, their energies agreed within 0.13 meV per atom in nine of ten, but about one magnetic run in fifty ended in another state."}, "notes": ["The values with spin–orbit coupling rest on a further run, with no atom moved. All the others leave it out.", "The hull is built from a list of measured and predicted phases of these elements, in the same method. Most of those were relaxed by a learned potential and then loosely by DFT, which in a few left the potential's cell as it was.", "In our tests the cohesive energies of 22 transition metals missed by 0.4 eV per atom on average, and a compound carries its elements' errors in proportion.", "A label such as O1 counts that element's sites, in the structure's order.", "The formation energy is relative to double hcp La, bcc W, O₂ molecules and F₂ molecules.", "Our list of phases has no other structure of this formula, so none was compared.", "In a wide-gap oxide of Ti, V, Nb, Ta, Mo or W, the gap in r²SCAN is typically 0 to 15% below the measured edge of absorption, by our tests."], "caution": "Some of these results are doubtful; see the notes after them.", "structure": {"cell": {"a": 9.993, "b": 7.692, "c": 7.184, "beta": 107.9}, "sites": [["La", "4i", 0.2053, 0, 0.1124], ["W", "4i", 0.3501, 0, 0.7254], ["F", "4i", 0.0139, 0, 0.826], ["O", "4i", 0.2674, 0, 0.4708], ["O", "4i", 0.4656, 0, 0.2216], ["O", "8j", 0.2039, 0.3187, 0.1583]], "relaxed_in": "r²SCAN", "before_relaxation": {"source": "a guess, made by putting other elements into a known structure and scaling its cell", "space_group": "C2/m", "cell": {"a": 10.292, "b": 7.46, "c": 6.849, "beta": 104.48}, "sites": [["La", "4i", 0.2247, 0, 0.1249], ["W", "4i", 0.3618, 0, 0.7357], ["F", "4i", 0.019, 0, 0.763], ["O", "4i", 0.2865, 0, 0.4961], ["O", "4i", 0.4763, 0, 0.2351], ["O", "8j", 0.1855, 0.3244, 0.1447]]}}, "values": {"formation_energy_eV_per_atom": -3.141, "energy_above_hull_meV_per_atom": 39, "cohesive_energy_eV_per_atom": 6.59, "band_gap_eV": 4.87, "gap_is_direct": false, "least_direct_gap_eV": 4.96, "density_g_per_cm3": 5.13, "volume_Å3_per_atom": 18.77, "magnetic_order": "none", "formation_energy_with_spin_orbit_eV_per_atom": -3.134, "band_gap_with_spin_orbit_eV": 4.86, "least_direct_gap_with_spin_orbit_eV": 4.94, "dimensions_of_bonding": 3, "is_polar": false, "nearest_neighbours_Å": {"W–O": 1.76, "La–F": 2.34}, "neighbours": {"La": "2 F at 2.34 and 2.36 Å and 6 O (1 at 2.46, 3 at 2.47 and 2 at 2.76 Å) [distorted LaF₂O₆ triangular dodecahedron]", "W": "4 O (2 at 1.76 and 2 at 1.79 Å) [WO₄ tetrahedron, angles 102 to 112°]", "F": "2 La at 2.34 and 2.36 Å (113° apart)", "O1": "1 W at 1.76 Å and 1 La at 2.46 Å", "O2": "1 W at 1.76 Å and 1 La at 2.47 Å", "O3": "1 W at 1.79 Å and 2 La at 2.47 and 2.76 Å"}, "shortest_distances_of_other_pairs_Å": {"La–W": 3.51, "La–La": 3.92}, "lowest_mixture_of_other_formulas": [{"formula": "La2W3O12", "space_group": "C2/c", "share_of_atoms": 0.809, "formation_energy_eV_per_atom": -2.867, "structure_is_from": "the Materials Project"}, {"formula": "LaF3", "space_group": "P-3c1", "share_of_atoms": 0.191, "formation_energy_eV_per_atom": -4.508, "structure_is_from": "the Materials Project"}], "energy_above_that_mixture_meV_per_atom": 39}, "notes_on_the_results": {"notes": ["DFT reaches this structure both by itself and after a learned potential has taken the relaxation's first steps. No distortion of lower symmetry was looked for, except any that an order of spins or orbitals brings, so the crystal may be unstable against one.", "The crystal's relaxation moved far from the starting structure.", "Through its 2 F and 6 O, La shares edges with 3 La and 1 W, and corners with 4 W. Through its 4 O, W shares an edge with 1 La, and corners with 4 La.", "No moments survive from a start with parallel spins.", "The band gap is indirect, from Γ to the zone-boundary point k = (0, 0, 0.5). The least direct gap lies at the zone-boundary point k = (0, 0, 0.5). Here k is in the reciprocal axes of the conventional cell."]}, "run_times": {"relaxation_and_ground_state": ["The learned potential PET-MAD, first guess at the structure, which DFT may not use (14 atoms): 13 s on 4 vCPUs (Intel Xeon).", "r²SCAN single point, 4 runs (14 atoms): from 7 s (24 k-points) to 17 s (45 k-points, spin-polarised) on 4 vCPUs (AMD EPYC), summing to 49 s.", "r²SCAN relaxation (14 atoms, 45 k-points, 6 steps): 12 s on 16 vCPUs (AMD EPYC).", "r²SCAN relaxation (14 atoms, 24 k-points, 7 steps): 12 s on 4 vCPUs (AMD EPYC).", "r²SCAN single point with band energies (14 atoms, 45 k-points, bands at 106 k-points): 12 s on 16 vCPUs (AMD EPYC).", "r²SCAN single point with band energies (14 atoms, 45 k-points, bands at 37 k-points): 12 s on 4 vCPUs (AMD EPYC).", "r²SCAN+SOC single point with band energies (14 atoms, 24 k-points, bands at 12 k-points): 9 s on 16 vCPUs (AMD EPYC).", "Together these used 15 vCPU-minutes."]}}